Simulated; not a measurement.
{"formula": "Cu2GaAlTe4", "space_group": "I-4", "property": "point defect", "of": {"defect": "Ga vacancy"}, "method": {"name": "HSE06 supercell at one k-point, with the atoms held where r²SCAN+rVV10 left them after a search in PBEsol, and corrected for its size, with a higher spin's energy counted from its closed shell's by a second code", "program": "VASP 6.6.1, with our DFT code for the band gap and the permittivities, our DFT code for the energy of a higher spin against its closed shell, and pydefect 0.10.1 for the correction", "known_error": "This sort of defect wasn't checked systematically, but donors' levels deeper than 0.1 eV were 0.3 eV from measured ones on average, and anion vacancies' 0.5 eV. None of those checks against measurement had a state whose energy was counted from its closed shell's by a second code, as one is here."}, "notes": ["Charges from +1 to −3 were calculated, in a supercell of 48 atoms whose images lie 11.2 Å apart. There, at one mean-value k-point, away from Γ, VASP relaxed 23 defect structures with PBEsol, and then, with r²SCAN+rVV10, the best at each charge that the defect held. A relaxation stops, often at its first step in the second functional, once it is predicted to gain under 4 meV more in the first or 8 meV in the second, and that gain is counted. One that runs out of steps may have up to 50 meV left. The size correction (after Kumagai and Oba) uses a static permittivity of 11.4 to 12.0 by axis.", "At a charge of −1 or above, the vacancy's holes can bond the anions around it in many ways. So further starting structures brought those anions together, or moved one towards the empty site. The most promising new structures, if any, were also relaxed in r²SCAN+rVV10, and count where it finds them clearly lower. A still lower one isn't ruled out.", "The remaining notes are on the crystal's structure and ground state.", "r²SCAN+rVV10 puts Cu's and Ag's filled d levels too high, so such a compound's gap is typically 0.6 to 1.1 eV too narrow, and can close.", "With spin–orbit coupling a gap in r²SCAN+rVV10 is usually too narrow, so it needn't be nearer the real one than the gap without."], "caution": "Some of these results are doubtful; see the notes after them.", "values": {"host_band_gap_eV": 1.59, "stable_charges": [0, -1, -2, -3], "further_charges_may_be_stable": true, "transition_levels": [{"charges": "0/-1", "above_valence_band_eV": null, "below_conduction_band_eV": null}, {"charges": "-1/-2", "above_valence_band_eV": null, "below_conduction_band_eV": null}, {"charges": "-2/-3", "above_valence_band_eV": null, "below_conduction_band_eV": null}]}, "structure": {"cell": {"a": 6.009, "c": 11.95}, "sites": [["Cu", "2a", 0, 0, 0], ["Cu", "2c", 0, 0.5, 0.25], ["Ga", "2b", 0, 0, 0.5], ["Al", "2d", 0, 0.5, 0.75], ["Te", "8g", 0.2395, 0.2497, 0.1253]], "relaxed_in": "r²SCAN+rVV10", "starting_structure": "a calculated one from the Open Quantum Materials Database"}, "ground_state": {"method": "r²SCAN+rVV10", "program": "our DFT code", "energy_above_hull_meV_per_atom": 1, "magnetic_order": "none"}, "notes_on_the_results": {"notes": ["VASP then ran HSE06 on five of the defect's structures and on the perfect cell, with the atoms held. Those are the states that were stable in r²SCAN or might become so, and the hybrid hasn't tested any other charge. The valence-band top is the perfect cell's highest level, moved by r²SCAN's step from its k-point to the true top, and the gap of 1.6 eV is HSE06's by our DFT code. These values leave out spin–orbit coupling, which narrows the ground state's gap by 0.16 eV.", "A carrier is widely spread in the hybrid. In so small a cell its exchange with itself and the size correction then make its level too deep, so that isn't settled. In our tests such acceptors came out 0.15 to 0.35 eV deeper than measured.", "As the Fermi level rises through the gap, the defect's charge goes from 0 to −1, then −2, then −3. (0/−1) isn't settled, and came out 0.22 eV above the valence-band top and 1.37 eV below the conduction-band bottom. (−1/−2) isn't settled, and came out 0.55 eV above the valence-band top and 1.04 eV below the conduction-band bottom. (−2/−3) isn't settled, and came out 0.96 eV above the valence-band top and 0.63 eV below the conduction-band bottom.", "Counting from the valence-band top, the study from r²SCAN+rVV10's energies, in the same gap, has (0/−1) at 0.09 eV; (−1/−2) at 0.38 eV; (−2/−3) at 0.74 eV.", "At a charge of −3, its 4 nearest Te (at first 2.64 Å away) move about 0.15 Å inwards. At a charge of −2, with one unpaired electron and 35% of the atoms' spin on two Te, its 4 nearest Te (at first 2.64 Å away) move about 0.15 Å inwards. At a charge of −1, with two unpaired electrons and 44% of the atoms' spin on four Te, its 4 nearest Te (at first 2.64 Å away) move about 0.2 Å inwards. At a charge of 0, with one unpaired electron, its 4 nearest Te (at first 2.64 Å away) move about 0.15 Å inwards.", "Where a closed shell's last filled and first empty orbitals lay close in energy and were at least partly localised, our DFT code relaxed it in r²SCAN+rVV10 both without spin and as a triplet. For the charge of +1, where they lay 0.14 eV apart, the triplet lies 0.05 eV higher than the closed shell. So the spin at +1 is unsure in r²SCAN+rVV10. For the charge of −1, where they lay 0.12 eV apart, the triplet was then relaxed in VASP too, and there it lies 0.02 eV higher than the closed shell. So the spin at −1 is unsure in r²SCAN+rVV10. Our DFT code then ran HSE06 on both spins, each held at its own structure in r²SCAN+rVV10. The higher spin's energy is VASP's for the closed shell plus our DFT code's difference, and its atoms' spins are our DFT code's, by Hirshfeld's partition. In HSE06 the triplet at +1 is 0.01 eV lower than the closed shell, and takes its place. That is too near for HSE06 to settle the spin. In HSE06 the triplet at −1 is 0.06 eV lower than the closed shell, and takes its place. That is too near for HSE06 to settle the spin. No state with opposed spins and no net moment was sought.", "At a charge of 0, −1 and −2 a carrier has a wide orbital, which in so small a cell gains up to 0.10 eV too much by exchange with itself, so it may be bound that much less.", "Each charge's spin was chosen at a k-point that splits degenerate levels, and in PBEsol unless another came close there or a triplet was run as above, so a higher one may be the true one.", "The study in r²SCAN has these doubts, which the hybrid hasn't tested. With the Fermi level at the conduction-band bottom, Cu on Ga's site and a distant vacancy of Cu together cost 1.2 eV less, so there this vacancy may turn into such a pair.", "Separate calculations, on this crystal or similar ones, suggest that, at a charge of 0, −1, −2 or −3, the vacancy may have a lower structure than this search found, in which an atom of another element has left its own site for the empty one. So the values that this is estimated to change most aren't given, and others may be off by some tenths of an eV. The other values and notes are for the structures that were found, which may persist behind a barrier that wasn't calculated."]}, "run_times": {"this_property": ["Our DFT code, r²SCAN single point, 2 runs (8 atoms): 13 s (4×4×4 k-mesh) and 22 s (200 k-points) on 4 vCPUs.", "Our DFT code, r²SCAN single point with band energies, 3 runs (8 atoms): from 12 s (5×5×5 k-mesh, bands at 4 k-points) to 27 s (4×4×4 k-mesh, bands at 62 k-points) on 4 vCPUs (AMD EPYC), summing to 55 s.", "Our DFT code, HSE06 single point with band energies (8 atoms, 75 k-points, bands at 4 k-points): 96 s on 16 vCPUs (AMD EPYC).", "Our DFT code, r²SCAN DFPT Γ-point phonons, permittivity and Born charges with their ground state (8 atoms, 5×5×5 k-mesh, 8×8×8 k-mesh for the density and further k-points of its own for the field's response): 89 s on 16 vCPUs (AMD EPYC).", "pydefect, finite-size charge corrections, 33 runs: 2 to 4 s each on 4 vCPUs, summing to 81 s.", "Our DFT code, r²SCAN+rVV10 relaxation of a supercell's atoms, to compare its spins, 4 runs (47 atoms, 1 k-point): from 58 s (1 step) to 5.6 min (spin-polarised, 3 steps) on 4 vCPUs (Intel Xeon), summing to 12 min.", "Our DFT code, HSE06 single point of a supercell, to compare its spins, 4 runs (47 atoms, 1 k-point): from 87 s to 12 min (spin-polarised) on 4 vCPUs (Intel Xeon), summing to 21 min.", "Its runs, timed or not, include those on the perfect crystal, and the semilocal search for the defect's structures."]}}